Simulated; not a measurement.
{"formula": "Li2(NH3BH3)(BH4)2", "space_group": "Pnma", "property": "refractive index and optical absorption", "method": {"name": "r²SCAN by independent particles, moved to HSE06's gap, without excitons, local fields, phonons or spin–orbit coupling", "program": "dft", "known_error": "In our tests on 54 crystals with direct gaps over 1.2 eV, it missed the refractive index measured below the gap by 3% on average, while Abbe numbers were about a quarter too high, and absorption near the edge was often only half the measured."}, "notes": ["The onsets share the error of HSE06's gap. In our tests on 19 crystals other than halides to which it gave over 6 eV, HSE06 missed the measured gap, mostly an edge of absorption, by 0.65 eV on average, and was usually too narrow.", "Coordinates of k are in the reciprocal axes of the conventional cell.", "The remaining notes are on the crystal's structure and ground state.", "The gap in r²SCAN is typically 20 to 30% too narrow, by our tests."], "structure": {"cell": {"a": 8.092, "b": 12.308, "c": 6.314}, "sites": [["Li", "8d", 0.169, 0.0775, 0.0231], ["B", "4c", 0.2176, 0.25, 0.8027], ["B", "8d", 0.094, 0.5723, 0.7749], ["N", "4c", 0.1441, 0.25, 0.5698], ["H", "4c", 0.1037, 0.25, 0.93], ["H", "4c", 0.2364, 0.25, 0.4599], ["H", "8d", 0.0477, 0.069, 0.2892], ["H", "8d", 0.0724, 0.1838, 0.5381], ["H", "8d", 0.0991, 0.5807, 0.9678], ["H", "8d", 0.1624, 0.0115, 0.7186], ["H", "8d", 0.1626, 0.6515, 0.701], ["H", "8d", 0.1961, 0.6701, 0.3214]], "relaxed_in": "r²SCAN", "starting_structure": "a calculated one from the Open Quantum Materials Database"}, "values": {"refractive_index_at_long_wavelengths": 1.57, "electronic_permittivity": 2.46, "refractive_index_at_589_nm": 1.59, "refractive_index_at_589_nm_by_polarisation": {"along a": 1.59, "along b": 1.59, "along c": 1.58}, "birefringence_at_long_wavelengths": 0.01, "birefringence_at_589_nm": 0.011, "abbe_number": 51, "onset_of_direct_absorption_at_1_per_μm_eV": 7.96, "onset_above_band_gap_eV": 0.13, "onset_of_direct_absorption_at_10_per_μm_eV": 8.3, "direct_absorption_at_589_nm_per_μm": 0, "efficiency_of_an_ideal_solar_cell_0.5_μm_thick_by_direct_absorption_percent": 0.0}, "ground_state": {"method": "r²SCAN", "program": "dft", "energy_above_hull_meV_per_atom": 18, "magnetic_order": "none"}, "notes_on_the_results": {"notes": ["Every transition is moved up by 0.82 eV, which makes the least direct gap 7.84 eV, as in HSE06. That is also its band gap, to within 0.02 eV.", "The transition across r²SCAN's least direct gap, at a point near k = (0, 0, 0.29), is forbidden or nearly so: its Kane energy 2|p|²/m is under 0.01 eV. The first transition at that point whose mean Kane energy is 1 eV or more lies 0.51 eV higher.", "Some polarisation reaches 1 per μm at 7.94 eV, and at 8.03 eV all of them do, a spread of 0.09 eV. By axis, it is first reached at 7.99 eV along a, 7.94 eV along b and 8.03 eV along c.", "Up to 15 eV, the mean ε₂, smoothed by 0.1 eV, has a peak of 5.6 at 9.4 eV."]}, "run_times": {"this_property": ["HSE06 single point with band energies (80 atoms, 12 k-points, bands at 8 k-points): 33 s on 16 vCPUs (Intel Xeon).", "r²SCAN single point with independent-particle optics (80 atoms, 36 k-points, 18-point k-mesh for the optics, 256 bands, k·p interpolation between the k-points): 61 s on 16 vCPUs (Intel Xeon).", "r²SCAN single point with independent-particle optics (80 atoms, 36 k-points, 1 k-point for the optics, 135 empty bands): 33 s on 16 vCPUs (Intel Xeon).", "Together these used 34 vCPU-minutes."]}}